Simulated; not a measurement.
{"material": "amorphous SiO₂/largely crystalline HfO₂ with an oxide layer of 50% Ba and 50% Ca", "family": "dipole layers between amorphous silica and largely crystalline hafnia", "design": {"dopant": "Ca", "codopant": "Ba", "share": 50}, "added_cations_1e14_per_cm2": {"Ba": 3.63, "Ca": 3.63}, "method": "Learned potentials made this structure. NEP89 quenched the two films, and PET-MAD relaxed them, and then, with every mass set to 25 u, melted the middle of the stack at 5000 K, held it at 3200 K for 4.5 ps, cooled it to 1400 K in 9 ps and then to 100 K, and relaxed it. r²SCAN at 500 eV (PAW, Γ point, dipole correction) then relaxed it for up to 12 steps, towards 0.12 eV/Å. Atoms tagged 0 stayed where the potentials put them, and those tagged 2 moved as one body. The undoped stacks' and crystalline oxides' values were calculated beforehand in the DFT code, with the same PAW files. A threshold shift is the vacuum step of a blank, which is the same stack with a layer of HfO₂, less this stack's.", "check_against_measurements": "This method missed its check: for six elements, differences between mean shifts were 0.32 V off, where 0.25 was allowed and predicting no change gives 0.44. That supports a large change's direction, and not its size. The other quantities are unchecked. No measured shift was compared for Ba. No measured shift was compared for Ca.", "limits": "There is no silicon channel, gate metal or fixed charge, and the layer was put at the interface by hand. The potentials have no explicit long-range electrostatics. PET-MAD's energies favour large dipoles more than r²SCAN's do, so it probably exaggerates differences between layers. The slab's free faces can set its gap. The melt's height is fixed by an assumed volume for each oxide, which the added thickness mostly repeats.", "note": "This is one small glass. Its step scatters from glass to glass by 0.6 to 1.2 V, depending on the layer, so only the mean of many is a prediction. A state's shares are as the DFT code divides it among the atoms, and another division would give other shares.", "zero_of_the_shifts": "The blank only adds HfO₂ to HfO₂, which should shift nothing, yet its vacuum step lies 0.26 ± 0.05 V from that of the stack with no layer, for an unknown cause. So the zero of these shifts is unsure by about that much, and those from the blank were mostly more negative than the measured ones.", "threshold_shift_of_all_cells_V": {"mean": -1.093, "standard_error": 0.077, "cells": 128, "mean_from_the_stack_with_no_layer": -0.828}, "r2SCAN": {"vacuum_step_hafnia_less_silica_eV": -1.309, "slab_gap_eV": 4.063, "highest_filled_state_shares": {"O": 0.93, "Si": 0.0, "Hf": 0.05, "Ba": 0.01, "Ca": 0.0}, "lowest_empty_state_shares": {"O": 0.39, "Si": 0.0, "Hf": 0.61, "Ba": 0.0, "Ca": 0.0}, "threshold_shift_V": 0.34, "largest_force_left_eV_per_angstrom": 0.047, "dopants": {"Ba": {"effective_coordination_number": 5.6, "oxygen_bond_angstrom": 2.701, "share_of_its_oxygens_on_Si": 0.62, "share_of_its_oxygens_on_Hf": 0.57}, "Ca": {"effective_coordination_number": 4.99, "oxygen_bond_angstrom": 2.292, "share_of_its_oxygens_on_Si": 0.5, "share_of_its_oxygens_on_Hf": 0.68}}, "Si_O_Si_bridges": 41, "oxygens_on_one_Si": 15, "O_O_bonds": 0}, "structure_from_the_learned_potentials": {"cell_angstrom": [10.5, 10.5, 29.0], "elements": "O O O Si O O Si O O Si Si Si O O Si Si O Si O Si O Si Si Si O O Si O Si O O O Si Si O O Si O O Si O O Si O O O O O O O O O O Si O Si Si O O Si O O O O O O O O Si O O O O Hf Hf O O O O O O O O Hf Hf O O Hf O O O Hf O O O O Hf Hf O O O O Hf O Hf O O O Hf O Hf Hf O O O O O Hf Hf Hf O O O Hf Hf O O Hf O Hf O O O Hf O Hf O O O O Hf O Hf O Ba Ba Ca Ba O O O O Ca O Ca O Ba O O Ca", "tags": "0110111100111100010000100000110111010111101111010000110011100111100010102121122122212112121111111122221112222122121112211221221112222211211222111111111111111111", "positions_angstrom": [[9.99, 1.163, 5.272], [6.782, 1.154, 10.795], [5.193, 7.216, 17.761], [6.334, 0.602, 7.061], [10.161, 8.355, 9.263], [9.689, 4.742, 11.645], [9.076, 2.64, 13.337], [10.49, 9.549, 11.681], [8.33, 4.993, 7.764], [7.31, 4.896, 9.028], [0.115, 1.6, 9.101], [4.391, 9.056, 9.656], [8.096, 9.381, 10.581], [0.445, 2.748, 10.143], [10.016, 8.405, 7.652], [2.273, 7.023, 6.882], [2.165, 5.665, 5.984], [8.551, 5.896, 11.545], [5.89, 4.426, 8.348], [10.462, 2.546, 6.061], [2.137, 4.033, 8.053], [7.879, 7.685, 5.838], [3.759, 4.222, 11.652], [8.198, 4.75, 6.147], [9.816, 9.944, 7.151], [5.176, 10.099, 6.51], [4.969, 8.501, 6.731], [7.59, 0.715, 6.043], [6.667, 2.729, 11.199], [7.638, 6.097, 10.063], [8.616, 7.689, 7.276], [5.12, 3.158, 11.571], [0.653, 3.899, 11.277], [9.553, 8.651, 10.734], [2.608, 6.528, 8.407], [7.429, 3.606, 10.068], [9.007, 10.452, 5.826], [4.234, 5.353, 12.672], [3.741, 4.886, 10.127], [7.752, 0.277, 9.823], [2.744, 8.851, 9.976], [3.49, 7.952, 6.287], [7.99, 7.323, 16.311], [9.378, 7.302, 11.613], [9.182, 0.987, 9.577], [7.244, 5.837, 16.314], [8.546, 9.016, 5.075], [0.066, 2.735, 12.573], [6.987, 0.029, 8.426], [0.841, 7.789, 6.931], [8.214, 6.169, 5.304], [1.482, 3.083, 5.7], [4.07, 0.201, 9.43], [3.853, 7.175, 16.783], [6.249, 7.796, 5.994], [5.566, 3.624, 6.949], [2.381, 5.153, 9.228], [7.168, 8.598, 15.795], [1.307, 0.498, 9.089], [2.477, 4.132, 6.468], [10.492, 2.224, 7.643], [7.581, 2.798, 12.566], [5.265, 8.675, 10.915], [2.272, 0.629, 11.508], [7.357, 5.824, 12.59], [5.664, 2.043, 7.262], [4.088, 3.887, 6.321], [4.992, 8.235, 8.32], [2.527, 10.496, 10.045], [6.736, 4.058, 5.9], [1.146, 5.168, 10.247], [9.41, 3.754, 5.717], [3.656, 0.41, 21.912], [8.654, 0.408, 19.772], [2.244, 5.667, 22.396], [6.21, 1.828, 15.83], [9.492, 7.115, 15.811], [8.865, 2.169, 23.876], [8.867, 9.164, 23.877], [2.513, 9.054, 20.266], [1.129, 0.418, 22.111], [6.38, 3.919, 22.112], [0.807, 9.168, 23.923], [2.681, 4.076, 16.152], [10.161, 0.417, 23.503], [9.853, 9.42, 19.217], [10.064, 1.852, 19.454], [2.245, 9.167, 22.397], [4.829, 0.526, 17.837], [8.866, 5.669, 23.878], [9.202, 1.007, 13.55], [8.898, 3.69, 19.783], [7.677, 2.206, 20.347], [7.596, 0.649, 18.133], [2.737, 3.925, 18.245], [7.954, 5.64, 20.062], [3.99, 7.481, 19.863], [6.189, 2.05, 17.741], [8.908, 7.412, 21.919], [3.615, 9.165, 23.87], [8.909, 0.413, 21.92], [0.806, 2.168, 23.924], [0.652, 0.591, 12.695], [4.965, 9.176, 19.746], [1.297, 2.288, 18.552], [6.381, 0.42, 22.111], [3.655, 3.914, 21.913], [1.127, 3.917, 22.108], [4.908, 7.417, 23.498], [2.538, 5.636, 20.268], [7.496, 9.168, 22.404], [2.243, 2.168, 22.396], [0.149, 6.993, 19.124], [6.054, 2.168, 23.925], [5.163, 5.709, 19.909], [0.073, 4.171, 18.752], [1.316, 2.573, 16.576], [4.908, 0.416, 23.497], [10.161, 3.917, 23.502], [6.563, 5.542, 18.315], [5.31, 3.998, 17.971], [1.13, 7.417, 22.11], [6.382, 7.419, 22.113], [4.084, 3.886, 19.809], [4.908, 3.917, 23.497], [6.055, 5.667, 23.925], [8.928, 3.553, 14.615], [8.92, 7.668, 19.782], [3.862, 5.775, 15.993], [7.495, 2.168, 22.403], [3.613, 2.166, 23.867], [3.615, 5.669, 23.868], [0.808, 5.666, 23.923], [10.16, 7.416, 23.502], [2.494, 2.275, 20.252], [1.404, 5.647, 18.55], [3.657, 7.413, 21.912], [5.011, 2.126, 19.771], [7.899, 7.423, 18.045], [8.906, 3.916, 21.92], [7.496, 5.668, 22.405], [6.055, 9.17, 23.924], [3.823, 0.4, 19.665], [7.848, 3.835, 18.09], [1.054, 7.664, 14.346], [3.229, 0.631, 15.687], [9.486, 4.642, 16.35], [6.992, 0.007, 14.084], [2.241, 3.685, 11.941], [3.356, 8.436, 15.949], [2.789, 7.19, 18.124], [1.182, 5.468, 16.494], [1.288, 8.976, 18.413], [3.661, 3.048, 14.917], [5.585, 6.628, 11.399], [2.22, 0.509, 18.311], [6.004, 4.304, 14.447], [7.61, 9.16, 20.319], [1.33, 10.167, 14.219], [6.315, 9.263, 17.912]]}, "structure_after_r2SCAN": {"cell_angstrom": [10.5, 10.5, 29.0], "elements": "O O O Si O O Si O O Si Si Si O O Si Si O Si O Si O Si Si Si O O Si O Si O O O Si Si O O Si O O Si O O Si O O O O O O O O O O Si O Si Si O O Si O O O O O O O O Si O O O O Hf Hf O O O O O O O O Hf Hf O O Hf O O O Hf O O O O Hf Hf O O O O Hf O Hf O O O Hf O Hf Hf O O O O O Hf Hf Hf O O O Hf Hf O O Hf O Hf O O O Hf O Hf O O O O Hf O Hf O Ba Ba Ca Ba O O O O Ca O Ca O Ba O O Ca", "tags": "0110111100111100010000100000110111010111101111010000110011100111100010102121122122212112121111111122221112222122121112211221221112222211211222111111111111111111", "positions_angstrom": [[9.99, 1.163, 5.272], [6.763, 1.152, 10.755], [5.452, 7.295, 17.352], [6.334, 0.602, 7.061], [10.182, 8.373, 9.254], [9.688, 4.747, 11.596], [9.098, 2.615, 13.256], [10.585, 9.536, 11.661], [8.33, 4.993, 7.764], [7.31, 4.896, 9.028], [0.135, 1.604, 9.097], [4.418, 9.083, 9.65], [8.148, 9.424, 10.613], [0.499, 2.754, 10.123], [10.016, 8.405, 7.652], [2.273, 7.023, 6.882], [2.165, 5.665, 5.984], [8.582, 5.924, 11.506], [5.89, 4.426, 8.348], [10.462, 2.546, 6.061], [2.137, 4.033, 8.053], [7.879, 7.685, 5.838], [3.783, 4.244, 11.635], [8.198, 4.75, 6.147], [9.816, 9.944, 7.151], [5.176, 10.099, 6.51], [4.969, 8.501, 6.731], [7.59, 0.715, 6.043], [6.681, 2.736, 11.139], [7.642, 6.105, 10.044], [8.616, 7.689, 7.276], [5.159, 3.205, 11.517], [0.668, 3.909, 11.26], [9.606, 8.677, 10.727], [2.608, 6.528, 8.407], [7.469, 3.589, 10.016], [9.007, 10.452, 5.826], [4.241, 5.433, 12.592], [3.742, 4.866, 10.093], [7.771, 0.289, 9.806], [2.787, 8.863, 10.038], [3.49, 7.952, 6.287], [8.203, 7.424, 15.857], [9.434, 7.312, 11.571], [9.189, 1.017, 9.574], [7.454, 5.952, 15.915], [8.546, 9.016, 5.075], [0.107, 2.764, 12.541], [6.987, 0.029, 8.426], [0.841, 7.789, 6.931], [8.214, 6.169, 5.304], [1.482, 3.083, 5.7], [4.074, 0.207, 9.382], [4.177, 7.247, 16.289], [6.249, 7.796, 5.994], [5.566, 3.624, 6.949], [2.385, 5.152, 9.219], [7.346, 8.677, 15.362], [1.308, 0.478, 9.095], [2.477, 4.132, 6.468], [10.492, 2.224, 7.643], [7.628, 2.788, 12.466], [5.324, 8.748, 10.905], [2.333, 0.674, 11.494], [7.392, 5.914, 12.549], [5.664, 2.043, 7.262], [4.088, 3.887, 6.321], [4.992, 8.235, 8.32], [2.551, 10.513, 10.042], [6.736, 4.058, 5.9], [1.15, 5.195, 10.241], [9.41, 3.754, 5.717], [3.918, 0.525, 21.407], [8.93, 0.518, 19.284], [2.505, 5.782, 21.892], [6.326, 1.846, 15.435], [9.68, 7.201, 15.303], [9.126, 2.283, 23.372], [9.128, 9.279, 23.373], [2.748, 9.167, 19.746], [1.39, 0.532, 21.607], [6.641, 4.033, 21.607], [1.068, 9.283, 23.419], [2.821, 4.145, 15.577], [10.422, 0.531, 22.999], [10.17, 9.535, 18.827], [10.32, 1.976, 18.95], [2.506, 9.281, 21.893], [5.092, 0.568, 17.42], [9.127, 5.783, 23.374], [9.233, 0.986, 13.416], [9.184, 3.794, 19.296], [7.936, 2.314, 19.84], [7.882, 0.725, 17.642], [2.994, 4.015, 17.68], [8.22, 5.758, 19.601], [4.232, 7.578, 19.353], [6.442, 2.102, 17.33], [9.169, 7.526, 21.415], [3.876, 9.279, 23.365], [9.17, 0.527, 21.416], [1.068, 2.282, 23.42], [0.696, 0.614, 12.683], [5.213, 9.263, 19.318], [1.544, 2.41, 18.042], [6.642, 0.534, 21.607], [3.917, 4.029, 21.409], [1.389, 4.032, 21.604], [5.17, 7.532, 22.994], [2.783, 5.757, 19.732], [7.758, 9.283, 21.9], [2.504, 2.283, 21.892], [0.401, 7.106, 18.529], [6.316, 2.282, 23.42], [5.404, 5.803, 19.466], [0.364, 4.311, 18.287], [1.498, 2.672, 16.068], [5.169, 0.531, 22.993], [10.422, 4.031, 22.998], [6.826, 5.638, 17.908], [5.607, 4.075, 17.545], [1.391, 7.531, 21.606], [6.643, 7.533, 21.609], [4.322, 3.981, 19.293], [5.17, 4.031, 22.993], [6.316, 5.781, 23.421], [8.936, 3.538, 14.509], [9.216, 7.786, 19.297], [4.12, 5.779, 15.639], [7.756, 2.283, 21.899], [3.875, 2.28, 23.363], [3.876, 5.783, 23.364], [1.069, 5.78, 23.419], [10.422, 7.531, 22.998], [2.728, 2.411, 19.75], [1.69, 5.785, 17.995], [3.919, 7.527, 21.408], [5.236, 2.212, 19.302], [8.181, 7.551, 17.581], [9.167, 4.03, 21.416], [7.757, 5.782, 21.901], [6.316, 9.284, 23.42], [4.05, 0.475, 19.191], [8.131, 3.96, 17.636], [1.279, 7.637, 13.854], [3.557, 0.678, 15.26], [9.696, 4.831, 15.982], [6.97, -0.085, 13.595], [2.253, 3.741, 11.943], [3.85, 8.47, 15.333], [3.038, 7.368, 17.563], [1.4, 5.613, 15.937], [1.512, 9.117, 17.857], [3.835, 3.072, 14.41], [5.61, 6.666, 11.358], [2.476, 0.632, 17.81], [6.176, 4.312, 14.295], [7.874, 9.272, 19.806], [1.398, 10.184, 14.167], [6.592, 9.347, 17.503]]}, "run_times": ["melt and quench of 2 cells with the learned potential PET-MAD, 64 runs (160 atoms): 1,966 to 6,242 s each on 4 vCPUs (AMD EPYC, Intel Xeon).", "r²SCAN relaxation, 128 runs (160 atoms): 118 to 1,112 s each on 16 vCPUs (AMD EPYC, Intel Xeon).", "HSE06 single point, 4 runs (160 atoms): 519 to 1,405 s each on 16 vCPUs (AMD EPYC, Intel Xeon)."]}